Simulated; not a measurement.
{"formula": "Cu3SbSe4", "space_group": "I-42m", "property": "relaxed structure and ground state", "method": {"name": "r²SCAN", "program": "ABINIT 10.8.3", "in_general": "The crystal is relaxed with density functional theory in ABINIT, a plane-wave PAW code, using r²SCAN, a meta-GGA functional, with spin. DFT starts from a learned potential's guess (PET-MAD or PET-OMat) where that lies near the starting structure, and from the starting structure too where the guess goes far. A few collinear magnetic orders are tried wherever a moment survives, and the relaxation keeps the starting symmetry unless such an order lowers it. All this is at 0 K, for perfectly ordered crystals, without zero-point energy, spin–orbit coupling, a Hubbard U or long-range dispersion forces. ABINIT's PAW files are the JTH set, which was made with PBE."}, "structure": {"cell": {"a": 5.667, "c": 11.295}, "sites": [["Cu", "2a", 0, 0, 0], ["Cu", "4d", 0, 0.5, 0.25], ["Sb", "2b", 0, 0, 0.5], ["Se", "8i", 0.2336, 0.2336, 0.1337]], "relaxed_in": "r²SCAN", "starting_structure": "a measured one from the Crystallography Open Database", "before_relaxation": {"space_group": "I-42m", "cell": {"a": 5.661, "c": 11.28}, "sites": [["Cu", "2a", 0, 0, 0], ["Cu", "4d", 0, 0.5, 0.25], ["Sb", "2b", 0, 0, 0.5], ["Se", "8i", 0.2421, 0.2421, 0.1313]]}}, "values": {"volume_Å3_per_atom": 22.67, "density_g_per_cm3": 5.75, "formation_energy_eV_per_atom": -0.233, "band_gap_eV": 0.0, "magnetic_order": "none"}, "measured": ["Measured at an unlisted temperature: a = 5.661 Å and c = 11.280 Å (Zeitschrift für Kristallographie 209, 685, 1994; COD 8104120). The relaxed volume is 0.3% larger. In the measured cell, the relaxed fractional coordinates put every atom within 0.08 Å of its measured place."], "notes_on_the_results": {"notes": ["Relaxed Cu₃SbSe₄: space group I-42m, 8 atoms in the primitive cell, 22.67 Å³ per atom, 5.75 g/cm³", "Neighbours: Cu1 has 4 Se at 2.41 Å [CuSe₄ tetrahedron, angles 102 to 113°]. Cu2 has 4 Se at 2.40 Å [CuSe₄ tetrahedron, angles 107 to 114°]. Sb has 4 Se at 2.62 Å [SbSe₄ tetrahedron]. Se has 3 Cu (2 at 2.40 and 1 at 2.41 Å) and 1 Sb at 2.62 Å.", "Formation energy: −0.233 eV per atom, from fcc Cu (space group Fm-3m), rhombohedral Sb (space group R-3m) and trigonal Se (space group P3_121).", "Magnetism: no moments. No lower state came from starting with parallel spins.", "Band gap (r²SCAN): none, as the valence and conduction bands overlap, by at least 0.51 eV. The density of states at the Fermi level, averaged over about 0.1 eV, is 0.25 per eV per atom."]}, "run_times": {"this_calculation": ["ABINIT, r²SCAN single point, 4 runs (8 atoms): from 1.9 min (147 k-points, light settings) to 6.0 min (147 k-points, spin-polarised, light settings) on 16 vCPUs, summing to 16 min.", "The learned potential PET-OMat, finite-difference Hessian to precondition DFT's relaxation (8 atoms): 7 s on 4 vCPUs (Intel Xeon).", "ABINIT, r²SCAN relaxation (8 atoms, 147 k-points, 3 steps): 10 min on 16 vCPUs (AMD EPYC).", "ABINIT, r²SCAN single point with band energies (8 atoms, 245 k-points, bands at 274 k-points): 9.2 min on 16 vCPUs (AMD EPYC).", "Together these used 9.4 vCPU-hours."]}}